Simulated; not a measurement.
{"formula": "Fe8Ge", "space_group": "I4/mmm", "property": "magnetocrystalline anisotropy and orbital moments", "method": {"name": "r²SCAN with spin–orbit coupling, in the projected form, by second variation, summed by tetrahedra, without the spins' canting", "program": "dft", "known_error": "On 20 ferromagnetic metals in our tests, given their measured structures and orders, it had the measured easy direction for 16 and the anisotropy constant within a factor of two for 10, but another order can reverse its sign. r²SCAN has no unique form for spins that can tilt. On 60 random magnets with small cells, in the DFT code but with smearing, older PAW data and coarser k-meshes, the spin–orbit part in its multicollinear form, which we trust less, differed from the projected form's by a median of 21%, and had the other sign for 6."}, "notes": ["The anisotropy is for 0 K, and includes the dipolar energy. We haven't tested the orbital moments against measurements.", "An element's sites are numbered as they come in the structure.", "The remaining notes are on the crystal's structure and ground state.", "r²SCAN puts the magnetic metals Cr, Fe and Co too low in energy beside many of their compounds, so one that has been made can seem unstable, most of all where that element is among its competing phases.", "r²SCAN can give a metal moments that are too large, or that the real one lacks, and can choose the wrong order."], "values": {"anisotropy_constant_MJ_per_m3": -1.11, "anisotropy_energy_meV_per_magnetic_atom": -0.094, "easy_plane_at_right_angles_to": "c", "direction_is_clear_of_the_k_point_error": true, "field_that_turns_it_out_of_the_plane_T": 1.2, "spin_magnetisation_T": 2.27, "orbital_moments_μB": {"spins along c": {"Fe1": 0.05, "Fe2": 0.052}, "spins along a": {"Fe1": 0.056, "Fe2": 0.059}}}, "structure": {"cell": {"a": 7.402, "c": 3.977}, "sites": [["Fe", "8h", 0.3347, 0.3347, 0], ["Fe", "8i", 0.3325, 0, 0], ["Ge", "2a", 0, 0, 0]], "relaxed_in": "r²SCAN", "starting_structure": "a calculated one from the Alexandria database"}, "ground_state": {"method": "r²SCAN", "program": "dft", "energy_above_hull_meV_per_atom": 87, "magnetic_order": "ferromagnetic"}, "notes_on_the_results": {"notes": ["Spin–orbit coupling is added to the collinear state by second variation. In r²SCAN the spin moments within atomic spheres are Fe1 2.72, Fe2 2.81, Ge −0.10 μB.", "The spins lie in the plane at right angles to c. Along c they cost 0.094 meV per magnetic atom more, so K = −1.11 MJ/m³, to within about 0.04 from the k-points and how they are summed.", "In meV per magnetic atom, the energy along a less that along c is made of −0.084 from spin–orbit coupling in second variation with smearing, −0.007 from removing the smearing and −0.003 from the dipolar fields between the atoms (without a sample's shape). Half the change in each element's spin–orbit energy is Fe −0.083, Ge +0.000. That splits what two elements cause together equally between them, and would add up to the first part if second order were exact.", "Orbital moments are means over a site's atoms, projected on orthogonalised (Löwdin) atomic orbitals, in second variation, and positive where parallel to the atom's spin.", "As a magnet it has no easy axis, and so no magnetic hardness.", "The dipolar part is summed over the spin density of the run without spin–orbit coupling. It leaves out each atom's field on itself, taking an atom to be all the points that lie nearest to it. With touching spheres as the atoms, it would be −0.004 meV per magnetic atom, in place of −0.003.", "In its projected form, r²SCAN sees the spin density only along the direction that is being tested, so a tilt of the spins away from that direction has no exchange field. Symmetry lets the spins cant when they lie along some of these directions. The projected form leaves out the energy of that canting, which can exceed the whole anisotropy, and reverse its sign.", "The finest k-mesh has 2,880 points. The directions' energies are summed on it by tetrahedra, which have no smearing but converge more slowly with the k-mesh. The density, the spin and orbital moments and the elements' shares have a Gaussian smearing of 0.1 eV. The PAW data and the cutoff, of 561 eV, are the defaults of the DFT code."]}, "run_times": {"this_property": ["r²SCAN single point (9 atoms, 360 k-points, spin-polarised): 18 s on 4 vCPUs (Intel Xeon).", "NumPy and SciPy, dipolar sum over the spin density: 5 s on 4 vCPUs (Intel Xeon).", "r²SCAN single point with force-theorem magnetic anisotropy, continued from the converged state (9 atoms, 360 k-points, 2,880-point k-mesh for the non-self-consistent bands, spin-polarised): 3.2 min on 4 vCPUs (Intel Xeon).", "Together these used 14 vCPU-minutes."]}}